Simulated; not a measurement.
{"formula": "ScZrNi", "space_group": "Pnma", "property": "relaxed structure and formation energy", "method": {"name": "r²SCAN", "program": "dft", "known_error": "On alloys and other crystals with few anions or none in our tests, it missed measured formation enthalpies by 0.05 eV per atom and volumes by 1.5% on average. Its competing phases and elements may have used any of our builds. Put on one zero, their energies agreed within 0.13 meV per atom in nine of ten, but about one magnetic run in fifty ended in another state."}, "notes": ["A learned potential took the relaxation's first steps, and DFT finished it. No distortion of lower symmetry was looked for, except any that an order of spins or orbitals brings, so the crystal may be unstable against one.", "The hull is built from a list of measured and predicted phases of these elements, in the same method. Most of those were relaxed by a learned potential and then loosely by DFT, which in a few left the potential's cell as it was.", "In our tests the cohesive energies of 22 transition metals missed by 0.4 eV per atom on average, and a compound carries its elements' errors in proportion.", "The states at the Fermi level are averaged over about 0.1 eV.", "The formation energy is relative to hcp Sc (ferromagnetic in r²SCAN, unlike the real metal; the moments lower that metal by about 40 meV per Sc atom), ω-Zr (lower in r²SCAN than its usual form) and ferromagnetic fcc Ni."], "structure": {"cell": {"a": 6.459, "b": 4.546, "c": 7.69}, "sites": [["Sc", "4c", 0.0167, 0.25, 0.1752], ["Zr", "4c", 0.1489, 0.25, 0.5893], ["Ni", "4c", 0.2602, 0.25, 0.9146]], "relaxed_in": "r²SCAN", "before_relaxation": {"source": "a guess, made by putting other elements into another crystal's structure, and relaxing or resizing it with learned potentials", "space_group": "Pnma", "cell": {"a": 6.514, "b": 4.487, "c": 7.77}, "sites": [["Sc", "4c", 0.0179, 0.25, 0.1761], ["Zr", "4c", 0.1514, 0.25, 0.5864], ["Ni", "4c", 0.265, 0.25, 0.9128]]}}, "values": {"formation_energy_eV_per_atom": -0.357, "energy_above_hull_meV_per_atom": 0, "cohesive_energy_eV_per_atom": 5.15, "band_gap_eV": 0.0, "states_at_fermi_level_per_eV_per_atom": 0.71, "unenhanced_sommerfeld_coefficient_mJ_per_K2_per_mol_of_atoms": 1.67, "density_g_per_cm3": 5.73, "volume_Å3_per_atom": 18.82, "magnetic_order": "none", "dimensions_of_bonding": 3, "is_polar": false, "nearest_neighbours_Å": {"Zr–Ni": 2.51, "Sc–Ni": 2.55}, "neighbours": {"Sc": "5 Ni (1 at 2.55, 2 at 2.97 and 2 at 3.26 Å), 6 Zr at 3.10 to 3.30 Å and 4 Sc (2 at 3.43 and 2 at 3.53 Å)", "Zr": "4 Ni (1 at 2.51, 1 at 2.60 and 2 at 2.71 Å), 6 Sc at 3.10 to 3.30 Å and 2 Zr at 3.28 Å", "Ni": "4 Zr (1 at 2.51, 1 at 2.60 and 2 at 2.71 Å) and 5 Sc (1 at 2.55, 2 at 2.97 and 2 at 3.26 Å)"}, "lowest_mixture_of_other_formulas": [{"formula": "Sc2Ni", "space_group": "Pnma", "share_of_atoms": 0.471, "formation_energy_eV_per_atom": -0.337, "structure_is_by_analogy": true}, {"formula": "ZrNi", "space_group": "Cmcm", "share_of_atoms": 0.353, "formation_energy_eV_per_atom": -0.456, "structure_is_from": "the Materials Project"}, {"formula": "ScZr8", "space_group": "P6/mmm", "share_of_atoms": 0.176, "formation_energy_eV_per_atom": -0.02, "structure_is_by_analogy": true}], "energy_above_that_mixture_meV_per_atom": -34}, "notes_on_the_results": {"notes": ["Learned potentials relaxed some other structures of this formula and put them higher, and DFT didn't calculate them. The nearest is in space group Cm, and is estimated to lie about 70 meV per atom higher.", "The relaxed crystal is itself among the listed phases, one built by analogy with a form of ScNiSn.", "No lower state came from starting with parallel or opposed spins."]}, "run_times": {"relaxation_and_ground_state": ["The learned potential PET-OMat, first guess at the structure, which DFT may not use (12 atoms): 9 s on 4 vCPUs (AMD EPYC).", "r²SCAN single point, 8 runs (12 atoms): from 12 s (144 k-points, light settings) to 38 s (144 k-points, spin-polarised, light settings) on 4 vCPUs (AMD EPYC), summing to 3.2 min.", "r²SCAN single point, 4 runs: from 12 s (12 atoms, 144 k-points, spin-polarised, light settings) to 30 s (24 atoms, 80 k-points, spin-polarised, light settings) on 16 vCPUs, summing to 80 s.", "r²SCAN relaxation (12 atoms, 168 k-points, 6 steps): 18 s on 16 vCPUs (AMD EPYC).", "r²SCAN single point with band energies (12 atoms, 200 k-points, bands at 176 k-points): 12 s on 16 vCPUs (AMD EPYC).", "Together these used 43 vCPU-minutes."]}}